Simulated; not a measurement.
{"formula": "PdZr2Te4", "space_group": "C2/m", "property": "plasma frequency and Fermi velocity", "method": {"name": "r²SCAN+rVV10", "program": "The DFT code and BoltzTraP2 26.3.1", "known_error": "In our tests on 28 metals, its plasma frequencies missed the measured ones by 13% in the median and were mostly too high, most of all in the magnets Fe and FeSn, at 1.7 and 2.6 times the measured."}, "notes": ["BoltzTraP2 interpolated the bands from 2503 irreducible k-points. The sums over the Fermi surface are at 300 K, without spin–orbit coupling. The plasma frequency is Drude's, unscreened. All electrons are taken to have one mean free path λ, which isn't calculated. Correlations that make electrons heavier are left out."], "values": {"plasma_frequency_eV": 2.05, "rms_fermi_velocity_1e5_m_per_s": 4.0, "resistivity_times_mean_free_path_1e-16_ohm_m2": 49.7, "lowest_plasma_frequency_eV": 1.83, "highest_plasma_frequency_eV": 2.22, "resistivity_times_mean_free_path_along_best_axis_1e-16_ohm_m2": 40.6, "resistivity_times_mean_free_path_along_worst_axis_1e-16_ohm_m2": 66.1}, "structure": {"cell": {"a": 14.947, "b": 4.014, "c": 6.907, "beta": 117.4}, "sites": [["Pd", "2a", 0, 0, 0], ["Zr", "4i", 0.248, 0, 0.2557], ["Te", "4i", 0.1156, 0, 0.4563], ["Te", "4i", 0.3819, 0, 0.0543]], "relaxed_in": "r²SCAN+rVV10", "starting_structure": "a calculated one from the Alexandria database"}, "ground_state": {"method": "r²SCAN+rVV10", "program": "dft", "energy_above_hull_meV_per_atom": 43, "magnetic_order": "none"}, "notes_on_the_results": {"notes": ["The plasma frequency is 2.22 eV along a, 2.08 along b and 1.83 normal to the ab plane, with a root mean square of 2.05. On their own k-mesh, these sums have 0.26 states per eV and atom at the Fermi level.", "The resistivity times λ is 40.6 × 10⁻¹⁶ Ω m² at 2° from a, 48.5 along b and 66.1 at 2° from the normal to the ab plane, with a harmonic mean of 49.7."]}, "run_times": {"this_property": ["r²SCAN+rVV10 single point with band energies, 8 runs (7 atoms, 240 k-points): from 10 s (bands at 112 k-points) to 26 s (bands at 1,252 k-points) on 16 vCPUs (AMD EPYC), summing to 2.3 min.", "BoltzTraP2, band interpolation and Boltzmann transport, 4 runs (7 atoms, 5 bands): from 4 s (112 irreducible k-points) to 39 s (2,503 irreducible k-points) on 4 vCPUs (AMD EPYC), summing to 52 s.", "Together these used 40 vCPU-minutes."]}}